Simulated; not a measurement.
{"material": "amorphous Ga₀.₆Zr₀.₄O₁.₇ on Si", "family": "amorphous insulators on silicon, germanium and other cubic channels", "design": {"channel": "Si", "host": "Ga", "guest": "Zr", "share": 0.4, "nitrogen": 0}, "what": "one cell of amorphous Ga₀.₆Zr₀.₄O₁.₇", "formula": "Ga24Zr16O68", "method": "Quenched from the melt with the learned potential PET-MAD, which also gave the vibrations, and relaxed with its cell in r²SCAN (our DFT code). The gap with vibrations is from one snapshot, so its difference from the gap at rest is noisy. A gap is at Γ. It passes over one filled level for every 20 anions, and up to as many empty ones that are spread over fewer than ten atoms. The optical permittivity is from r²SCAN in VASP.", "check_against_measurements": {"summary": "This method failed its check, against internal photoemission from one group on 12 channels and photoemission from seven groups on silicon. Between channels, a change in the insulator's conduction edge over the channel's valence edge was 0.68 eV off (root mean square), where 0.5 was allowed and predicting no change gives 0.70. A change of insulator was 0.69 eV off for electrons, against 0.64, and 0.87 for holes, against 0.92. Without silica, both were about twice as far off as predicting no change. Against internal photoemission, the conduction edges of insulators other than silica lay 0.5 eV too low on silicon, on average, and 0.5 eV too high on germanium. Barriers for holes were 0.7 eV too high on average, and Al₂O₃'s and HfO₂'s on silicon 0.9 to 2.3 eV too high. Nine of the alloy channels weren't compared, SiGe among them. The channel's gap, which the barrier for electrons subtracts, is unchecked, as are the density, the permittivity and the bonds.", "properties": {}}, "caveats": ["By our own rule, a cell is partly crystallised if its cations' strongest Bragg peak is over half a perfect crystal's. Glassy ones have 0.15 to 0.4 of it, and some lie between.", "The hybrid's gaps of these glasses can miss those of real films by about 2 eV either way. Silica's is 9.9 eV against a measured 8.9 (Afanas'ev and Stesmans, 2000)."], "quench_ps": 14.7, "partly_crystallised": false, "density_g_cm3": 5.177, "optical_permittivity_zz": 3.866, "gap_ev": {"r2scan": 3.473, "hse06": 4.596, "dielectric_dependent_pbe0": 5.426, "dielectric_dependent_pbe0_with_vibrations": 5.172}, "cations": {"Ga": {"anions_around": 4.5, "median_bond_angstrom": 1.884}, "Zr": {"anions_around": 6.312, "median_bond_angstrom": 2.118}}, "largest_force_left_ev_angstrom": 0.041, "structure_from_learned_potential": {"lattice_angstrom": [[11.055, 0.0, 0.0], [0.0, 11.055, 0.0], [0.0, 0.0, 11.055]], "sites_fractional": [["O", 0.4177, 0.1366, 0.7638], ["O", 0.9254, 0.6505, 0.3016], ["O", 0.1603, 0.9198, 0.9417], ["O", 0.8239, 0.1491, 0.2553], ["O", 0.9197, 0.0264, 0.6705], ["O", 0.2808, 0.417, 0.9895], ["Zr", 0.0812, 0.0002, 0.5839], ["Zr", 0.2753, 0.6778, 0.232], ["Ga", 0.8945, 0.6054, 0.8999], ["O", 0.3491, 0.8025, 0.6201], ["Ga", 0.4039, 0.3963, 0.5789], ["O", 0.6375, 0.7706, 0.9565], ["O", 0.7509, 0.5975, 0.5181], ["Zr", 0.0603, 0.0683, 0.0062], ["Zr", 0.2881, 0.3641, 0.1706], ["O", 0.1417, 0.3779, 0.777], ["Ga", 0.6037, 0.2413, 0.1525], ["Zr", 0.5769, 0.2536, 0.7114], ["O", 0.9173, 0.3914, 0.6526], ["O", 0.0045, 0.018, 0.1733], ["Ga", 0.8247, 0.0181, 0.1387], ["Ga", 0.668, 0.7401, 0.7815], ["Ga", 0.099, 0.7943, 0.8506], ["O", 0.154, 0.8688, 0.4589], ["O", 0.6266, 0.3759, 0.2675], ["O", 0.2408, 0.0409, 0.6629], ["Ga", 0.937, 0.7611, 0.6374], ["O", 0.7896, 0.1734, 0.5449], ["O", 0.9815, 0.6083, 0.6635], ["O", 0.4777, 0.5082, 0.4794], ["Ga", 0.4877, 0.4352, 0.3287], ["O", 0.7663, 0.5919, 0.7941], ["O", 0.1534, 0.6322, 0.3877], ["O", 0.0285, 0.2545, 0.055], ["Zr", 0.2479, 0.2161, 0.7296], ["O", 0.4359, 0.6069, 0.9126], ["Ga", 0.142, 0.2735, 0.445], ["O", 0.9193, 0.8043, 0.4743], ["O", 0.8904, 0.412, 0.2316], ["Ga", 0.9057, 0.2212, 0.6604], ["O", 0.2257, 0.1317, 0.4125], ["O", 0.5931, 0.9011, 0.7279], ["O", 0.6964, 0.1204, 0.764], ["Zr", 0.73, 0.4927, 0.1582], ["Ga", 0.2513, 0.7292, 0.5059], ["Ga", 0.1623, 0.5339, 0.9735], ["Ga", 0.0379, 0.7623, 0.3625], ["O", 0.7921, 0.8155, 0.691], ["O", 0.8729, 0.0638, 0.9829], ["O", 0.006, 0.4834, 0.9383], ["Zr", 0.7403, 0.9878, 0.6381], ["O", 0.1406, 0.8165, 0.2332], ["Ga", 0.5436, 0.9944, 0.1633], ["Zr", 0.4761, 0.4196, 0.9416], ["O", 0.2481, 0.5919, 0.6164], ["O", 0.542, 0.6517, 0.6998], ["O", 0.045, 0.4155, 0.4586], ["O", 0.3831, 0.8304, 0.8397], ["O", 0.6008, 0.4955, 0.0402], ["O", 0.3776, 0.3085, 0.3302], ["O", 0.3802, 0.5183, 0.2262], ["O", 0.7477, 0.9586, 0.4475], ["Ga", 0.0263, 0.3176, 0.891], ["Ga", 0.7358, 0.7439, 0.092], ["O", 0.8869, 0.2479, 0.8307], ["O", 0.805, 0.8606, 0.1882], ["O", 0.1556, 0.5445, 0.15], ["O", 0.2225, 0.0609, 0.1223], ["O", 0.3546, 0.9723, 0.3094], ["Zr", 0.0912, 0.4725, 0.63], ["O", 0.2473, 0.3423, 0.5667], ["Ga", 0.4686, 0.7692, 0.9752], ["Zr", 0.1566, 0.9971, 0.2915], ["O", 0.5342, 0.1314, 0.2643], ["O", 0.827, 0.6113, 0.0519], ["Zr", 0.7516, 0.7767, 0.3689], ["O", 0.6635, 0.0848, 0.079], ["O", 0.0719, 0.1999, 0.6023], ["O", 0.414, 0.3837, 0.7486], ["O", 0.6562, 0.3986, 0.6537], ["Zr", 0.4136, 0.1334, 0.402], ["O", 0.3665, 0.7337, 0.3789], ["O", 0.477, 0.2456, 0.5444], ["Ga", 0.8459, 0.0917, 0.4103], ["O", 0.9496, 0.7588, 0.8984], ["Zr", 0.3579, 0.6657, 0.7539], ["O", 0.1403, 0.1717, 0.869], ["O", 0.6825, 0.6535, 0.2356], ["O", 0.452, 0.2996, 0.0902], ["O", 0.1411, 0.328, 0.2753], ["O", 0.5955, 0.766, 0.4665], ["Ga", 0.4735, 0.8669, 0.3939], ["Ga", 0.7511, 0.1842, 0.9228], ["Zr", 0.0333, 0.5013, 0.2972], ["Ga", 0.8981, 0.2654, 0.1569], ["O", 0.3343, 0.764, 0.0852], ["Ga", 0.5895, 0.619, 0.5435], ["O", 0.5839, 0.8726, 0.2656], ["O", 0.1953, 0.6554, 0.8654], ["O", 0.4569, 0.9472, 0.0301], ["O", 0.477, 0.9942, 0.5186], ["O", 0.6019, 0.2907, 0.8906], ["Zr", 0.4205, 0.9574, 0.6992], ["Ga", 0.7911, 0.498, 0.6508], ["O", 0.0089, 0.0507, 0.4127], ["Ga", 0.2933, 0.9291, 0.0457], ["O", 0.7563, 0.2973, 0.0683], ["O", 0.0795, 0.8383, 0.6891]]}, "structure_after_r2scan": {"lattice_angstrom": [[11.108, 0.18, -0.093], [0.18, 11.046, -0.002], [-0.093, -0.002, 11.036]], "sites_fractional": [["O", 0.4112, 0.1392, 0.7554], ["O", 0.9278, 0.6525, 0.2987], ["O", 0.1596, 0.9167, 0.9409], ["O", 0.8204, 0.151, 0.2545], ["O", 0.917, 0.03, 0.6686], ["O", 0.285, 0.4161, 0.987], ["Zr", 0.0769, 0.9956, 0.5837], ["Zr", 0.2766, 0.677, 0.2298], ["Ga", 0.8974, 0.6056, 0.9061], ["O", 0.3459, 0.7953, 0.6228], ["Ga", 0.3854, 0.4171, 0.5817], ["O", 0.6401, 0.7711, 0.9569], ["O", 0.7529, 0.5983, 0.5197], ["Zr", 0.0533, 0.0643, 0.0033], ["Zr", 0.2913, 0.3671, 0.1696], ["O", 0.1418, 0.3729, 0.7776], ["Ga", 0.6076, 0.2369, 0.1587], ["Zr", 0.5724, 0.2645, 0.7051], ["O", 0.9217, 0.3928, 0.6476], ["O", 0.9994, 0.0175, 0.1708], ["Ga", 0.8192, 0.019, 0.1363], ["Ga", 0.6709, 0.7454, 0.7815], ["Ga", 0.1004, 0.7905, 0.851], ["O", 0.1528, 0.8637, 0.4605], ["O", 0.6297, 0.3736, 0.2715], ["O", 0.2355, 0.0306, 0.6649], ["Ga", 0.9359, 0.7611, 0.6353], ["O", 0.787, 0.178, 0.5408], ["O", 0.9962, 0.6124, 0.6637], ["O", 0.4824, 0.5088, 0.4808], ["Ga", 0.4899, 0.4308, 0.3339], ["O", 0.7757, 0.5964, 0.7924], ["O", 0.1573, 0.6295, 0.3859], ["O", 0.0242, 0.2497, 0.0532], ["Zr", 0.238, 0.2057, 0.726], ["O", 0.4406, 0.6096, 0.9181], ["Ga", 0.1411, 0.2739, 0.4403], ["O", 0.9182, 0.8038, 0.4729], ["O", 0.8934, 0.411, 0.23], ["Ga", 0.903, 0.2221, 0.6565], ["O", 0.2235, 0.1311, 0.4101], ["O", 0.594, 0.9042, 0.7275], ["O", 0.6938, 0.1266, 0.758], ["Zr", 0.7278, 0.4912, 0.1632], ["Ga", 0.2562, 0.7216, 0.5037], ["Ga", 0.1646, 0.5328, 0.9678], ["Ga", 0.0383, 0.7624, 0.3624], ["O", 0.7956, 0.82, 0.6955], ["O", 0.8648, 0.0662, 0.9801], ["O", 0.0102, 0.4808, 0.939], ["Zr", 0.7381, 0.9913, 0.6384], ["O", 0.1387, 0.8162, 0.2335], ["Ga", 0.5389, 0.9957, 0.1698], ["Zr", 0.4774, 0.4204, 0.9444], ["O", 0.2684, 0.5727, 0.6092], ["O", 0.549, 0.6538, 0.7013], ["O", 0.0463, 0.4177, 0.4536], ["O", 0.3875, 0.8281, 0.8388], ["O", 0.6014, 0.4945, 0.0438], ["O", 0.3754, 0.3123, 0.3331], ["O", 0.3838, 0.5179, 0.2269], ["O", 0.7455, 0.9621, 0.4483], ["Ga", 0.0262, 0.3152, 0.8902], ["Ga", 0.7393, 0.7431, 0.0937], ["O", 0.8851, 0.2535, 0.8265], ["O", 0.8027, 0.8619, 0.1895], ["O", 0.1595, 0.5448, 0.1464], ["O", 0.2147, 0.0583, 0.1214], ["O", 0.3537, 0.9739, 0.3069], ["Zr", 0.0904, 0.4676, 0.6285], ["O", 0.2436, 0.3342, 0.5697], ["Ga", 0.4719, 0.7716, 0.9778], ["Zr", 0.1536, 0.9959, 0.2899], ["O", 0.5321, 0.1321, 0.2729], ["O", 0.8259, 0.6053, 0.0545], ["Zr", 0.7477, 0.7804, 0.3686], ["O", 0.6575, 0.0804, 0.088], ["O", 0.0694, 0.1962, 0.5994], ["O", 0.4247, 0.409, 0.7486], ["O", 0.6661, 0.397, 0.6554], ["Zr", 0.4112, 0.1383, 0.4066], ["O", 0.368, 0.7327, 0.3778], ["O", 0.4713, 0.2577, 0.5446], ["Ga", 0.8427, 0.0919, 0.4093], ["O", 0.9596, 0.7535, 0.9144], ["Zr", 0.367, 0.6582, 0.7552], ["O", 0.1327, 0.1653, 0.8668], ["O", 0.6839, 0.6559, 0.236], ["O", 0.4562, 0.2999, 0.0942], ["O", 0.1446, 0.3301, 0.27], ["O", 0.5956, 0.7688, 0.4695], ["Ga", 0.4688, 0.867, 0.3939], ["Ga", 0.7517, 0.1938, 0.9156], ["Zr", 0.0352, 0.5028, 0.2903], ["Ga", 0.8981, 0.2627, 0.1574], ["O", 0.3362, 0.7644, 0.0869], ["Ga", 0.5907, 0.6202, 0.5431], ["O", 0.5827, 0.8724, 0.2709], ["O", 0.2005, 0.6509, 0.8585], ["O", 0.4544, 0.947, 0.0345], ["O", 0.4702, 0.994, 0.521], ["O", 0.6001, 0.2906, 0.8891], ["Zr", 0.4177, 0.955, 0.6996], ["Ga", 0.7925, 0.4982, 0.6519], ["O", 0.0059, 0.0474, 0.4107], ["Ga", 0.2922, 0.9288, 0.0465], ["O", 0.7551, 0.2945, 0.0684], ["O", 0.0735, 0.8394, 0.6924]]}, "run_times": ["r²SCAN and HSE06 on the channel's crystal in our DFT code (8 atoms): 26 s on 16 vCPUs (Intel Xeon).", "melt, quench and vibrations of the glass with PET-MAD, 6 runs (108 atoms): 845 to 2,530 s each on 4 vCPUs (AMD EPYC, Intel Xeon).", "r²SCAN relaxation of the glass in our DFT code, 6 runs (108 atoms): 100 to 278 s each on 16 vCPUs (AMD EPYC, Intel Xeon).", "levels of the glass in our DFT code, once with HSE06 and twice with dielectric-dependent PBE0, 6 runs (108 atoms): 224 to 487 s each on 16 vCPUs (AMD EPYC, Intel Xeon).", "melt and quench of the insulator on the channel with PET-MAD, 10 runs (231 atoms): 720 to 1,363 s each on 16 vCPUs (AMD EPYC, Intel Xeon).", "r²SCAN relaxation of the stack in our DFT code, 10 runs (231 atoms): 115 to 566 s each on 16 vCPUs (AMD EPYC, Intel Xeon)."]}